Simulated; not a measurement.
{"formula": "Si2BAs", "space_group": "I-42d", "property": "surface energy and band edges", "of": {"face": "(1 0 1)", "terminations": ["half a plane of Si, with As at 0.57 Å beneath it as cut", "half a plane of Si, with As at 0.57 Å beneath it as cut"]}, "method": {"name": "r²SCAN on a slab, with HSE06 for the band edges that are marked so", "program": "dft", "known_error": "In our tests on ten faces, ionisation energies were on average 0.4 eV off in HSE06 and 0.8 in r²SCAN, and up to 1.1 and 1.7 too low (MgO), and seven faces' affinities 0.3 and 0.4 eV off on average, and up to 0.9 and 1.2; the surface energy is untested."}, "notes": ["The cut leaves half of one plane on each side, and a face that ends in a whole plane can have very different values.", "The cut breaks 10.5 Si–As (2.39 Å) and 3.5 Si–B (2.03 Å) bonds per nm², for the two new faces together.", "The slab's two sides end in the same planes, but their atoms may lie differently, so its energy and stress are their means, and any pair of numbers has one for each.", "The slab is bare and stoichiometric. A learned potential (PET-OMat) chose its cut and starting positions, from which r²SCAN relaxed it, with its middle held. A reconstruction may have been missed."], "caution": "Some of these results are doubtful; see the notes after them.", "values": {"mean_surface_energy_J_per_m2": 1.5, "ionisation_energy_eV": [4.95, 4.92], "electron_affinity_eV": [4.69, 4.65], "ionisation_energy_hse06_eV": [5.15, 5.1], "electron_affinity_hse06_eV": [4.52, 4.47], "mean_tensile_surface_stress_averaged_over_directions_N_per_m": 2.8, "outer_atoms_move_out_from_slab_middle_A": [{"Si": -0.7}, {"Si": -0.68}]}, "structure": {"cell": {"a": 5.085, "c": 10.043}, "sites": [["Si", "8d", 0.188, 0.25, 0.125], ["B", "4a", 0, 0, 0], ["As", "4b", 0, 0, 0.5]], "relaxed_in": "r²SCAN", "starting_structure": "a calculated one from the Alexandria database", "slab": {"atoms": 80, "thickness_A": 22.7, "surface_cell": {"a": 6.18, "b": 9.48, "gamma": 102.1}}}, "ground_state": {"method": "r²SCAN", "program": "dft", "energy_above_hull_meV_per_atom": 20, "magnetic_order": "none"}, "notes_on_the_results": {"notes": ["Relaxing moves Si atoms by up to 1.2 Å, so the values are of a face that has rearranged, and may no longer end as it was cut.", "Another cut of this face gives 1.5 J/m², as the mean of its two sides.", "Another cut of this face gives 1.54 J/m².", "The remaining notes are on the crystal's structure and ground state.", "In r²SCAN, a gap as narrow as this crystal's is often half the real one, or less."]}, "run_times": {"this_property": ["The learned potential PET-OMat, first guess at the structure, which DFT may not use (8 atoms): 9 s on 4 vCPUs (Intel Xeon).", "The learned potential PET-OMat, screening and relaxations of candidate slabs, 3 runs (at most 128 atoms): from 60 s (1 face) to 5.8 min (13 faces) on 16 vCPUs (AMD EPYC), summing to 8.1 min.", "r²SCAN single point, 24 runs: from 11 s (48 atoms, 6 k-points, cell with vacuum) to 2.4 min (64 atoms, 66 k-points, cell with vacuum) on 16 vCPUs (AMD EPYC), summing to 18 min.", "r²SCAN single point, 11 runs: from 11 s (8 atoms, 252 k-points) to 87 s (8 atoms, 1,656 k-points) on 4 vCPUs (AMD EPYC), summing to 5.5 min.", "r²SCAN relaxation in a fixed cell, 14 runs (cell with vacuum): from 19 s (32 atoms, 16 k-points, 5 steps) to 2.7 min (64 atoms, 32 k-points, 6 steps) on 16 vCPUs (AMD EPYC), summing to 12 min.", "r²SCAN single point with band energies, 5 runs (cell with vacuum): from 40 s (48 atoms, 20 k-points, bands at 16 k-points) to 89 s (80 atoms, 15 k-points, bands at 17 k-points) on 16 vCPUs (AMD EPYC), summing to 5.7 min.", "r²SCAN single point with band energies (8 atoms, 147 k-points, bands at 1 k-point): 6 s on 4 vCPUs (AMD EPYC).", "HSE06 single point with band energies, 2 runs (8 atoms, 147 k-points, bands at 3 k-points): 18 to 21 s each on 16 vCPUs (AMD EPYC).", "HSE06 single point, 6 runs (cell with vacuum): from 39 s (24 atoms, 12 k-points) to 1.9 min (48 atoms, 8 k-points) on 16 vCPUs (AMD EPYC), summing to 7.6 min.", "Together these used 14 vCPU-hours.", "These runs were for 6 cuts of its faces together."]}}